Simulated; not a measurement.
{"formula": "SrHfRh2", "space_group": "P4/mmm", "property": "relaxed structure and formation energy", "method": {"name": "r²SCAN", "program": "dft", "known_error": "On alloys and other crystals with few anions or none in our tests, it missed measured formation enthalpies by 0.05 eV per atom and volumes by 1.5% on average. Its competing phases and elements may have used any of our builds. Put on one zero, their energies agreed within 0.13 meV per atom in nine of ten, but about one magnetic run in fifty ended in another state."}, "notes": ["A learned potential took the relaxation's first steps, and DFT finished it. No distortion of lower symmetry was looked for, except any that an order of spins or orbitals brings, so the crystal may be unstable against one.", "The values with spin–orbit coupling rest on a further run, with no atom moved. All the others leave it out.", "The hull is built from a list of measured and predicted phases of these elements, in the same method. Most of those were relaxed by a learned potential and then loosely by DFT, which in a few left the potential's cell as it was.", "In our tests the cohesive energies of 22 transition metals missed by 0.4 eV per atom on average, and a compound carries its elements' errors in proportion.", "The states at the Fermi level are averaged over about 0.1 eV.", "The formation energy is relative to fcc Sr (ferromagnetic in r²SCAN, unlike the real metal; the moments lower that metal by about 8 meV per Sr atom), hcp Hf and fcc Rh.", "Our list of phases has no other structure of this formula, so none was compared."], "values": {"formation_energy_eV_per_atom": -0.636, "energy_above_hull_meV_per_atom": 56, "cohesive_energy_eV_per_atom": 5.4, "band_gap_eV": 0.0, "states_at_fermi_level_per_eV_per_atom": 0.35, "unenhanced_sommerfeld_coefficient_mJ_per_K2_per_mol_of_atoms": 0.82, "density_g_per_cm3": 9.82, "volume_Å3_per_atom": 19.95, "magnetic_order": "none", "formation_energy_with_spin_orbit_eV_per_atom": -0.638, "band_gap_with_spin_orbit_eV": 0.0, "states_at_fermi_level_with_spin_orbit_per_eV_per_atom": 0.35, "dimensions_of_bonding": 3, "is_polar": false, "nearest_neighbours_Å": {"Hf–Rh": 2.75, "Sr–Rh": 3.21}, "neighbours": {"Sr": "8 Rh at 3.21 Å and 4 Sr at 3.28 Å", "Hf": "8 Rh at 2.75 Å and 4 Hf at 3.28 Å", "Rh": "4 Hf at 2.75 Å, 5 Rh (1 at 2.96 and 4 at 3.28 Å) and 4 Sr at 3.21 Å"}, "shortest_distances_of_other_pairs_Å": {"Sr–Hf": 3.7}, "lowest_mixture_of_other_formulas": [{"formula": "Hf3Rh5", "space_group": "Pbam", "share_of_atoms": 0.583, "formation_energy_eV_per_atom": -0.945, "structure_is_from": "the Materials Project"}, {"formula": "Sr6Rh", "space_group": "Pnma", "share_of_atoms": 0.292, "formation_energy_eV_per_atom": -0.149, "structure_is_from": "Alexandria"}, {"formula": "HfRh3", "space_group": "Pm-3m", "share_of_atoms": 0.125, "formation_energy_eV_per_atom": -0.779, "structure_is_from": "the Materials Project"}], "energy_above_that_mixture_meV_per_atom": 56}, "structure": {"cell": {"a": 3.282, "c": 7.41}, "sites": [["Sr", "1a", 0, 0, 0], ["Hf", "1b", 0, 0, 0.5], ["Rh", "2h", 0.5, 0.5, 0.3]], "relaxed_in": "r²SCAN", "before_relaxation": {"source": "a calculated one from the Alexandria database", "space_group": "P4/mmm", "cell": {"a": 3.297, "c": 7.469}, "sites": [["Sr", "1a", 0, 0, 0], ["Hf", "1b", 0, 0, 0.5], ["Rh", "2h", 0.5, 0.5, 0.2995]]}}, "notes_on_the_results": {"notes": ["No lower state came from starting with parallel spins."]}, "run_times": {"relaxation_and_ground_state": ["The learned potential PET-MAD, first guess at the structure, which DFT may not use (4 atoms): 15 s on 4 vCPUs (Intel Xeon).", "r²SCAN single point, 4 runs (4 atoms): from 7 s (384 k-points, light settings) to 10 s (384 k-points, spin-polarised, light settings) on 4 vCPUs (AMD EPYC), summing to 36 s.", "r²SCAN relaxation (4 atoms, 486 k-points, 5 steps): 11 s on 4 vCPUs (AMD EPYC).", "r²SCAN relaxation (4 atoms, 2,700 k-points, 5 steps): 13 s on 16 vCPUs (AMD EPYC).", "r²SCAN single point with band energies (4 atoms, 576 k-points, bands at 234 k-points): 16 s on 4 vCPUs (AMD EPYC).", "r²SCAN single point with density of states (4 atoms, 2,000 k-points): 19 s on 4 vCPUs (AMD EPYC).", "r²SCAN+SOC single point with density of states (4 atoms, 2,000 k-points): 21 s on 16 vCPUs (AMD EPYC).", "Together these used 16 vCPU-minutes."]}}